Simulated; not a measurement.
{"formula": "La6Ir3Au2", "space_group": "C2/m", "property": "electric field gradients and quadrupole couplings", "method": {"name": "r²SCAN", "program": "dft", "known_error": "These runs use's own PAW data, which differ from the ground state's."}, "notes": ["The gradients are for atoms at rest. Vzz is the tensor's principal value of largest size. A coupling is the size of eQVzz/h, for the isotope's tabulated quadrupole moment Q (Stone, IAEA, INDC(NDS)-0833, 2021). A site's number counts its element's sites in the structure's order.", "Spin–orbit coupling is left out, which can move the gradients at and beside Ir and Au. In our tests it moved some heavy elements' by next to nothing, and Bi's in Bi₂Se₃ by over half."], "caution": "Some of these results are doubtful; see the notes after them.", "values": {"sites": {"La1": {"Vzz_1e21_V_per_m2": 6.16, "asymmetry": 0.16, "isotope": "139La", "quadrupole_coupling_size_MHz": 30.7, "highest_NQR_line_MHz": 6.56}, "La2": {"Vzz_1e21_V_per_m2": 5.81, "asymmetry": 0.14, "isotope": "139La", "quadrupole_coupling_size_MHz": 28.9, "highest_NQR_line_MHz": 6.18}, "Ir1": {"Vzz_1e21_V_per_m2": 8.05, "asymmetry": 0.75, "isotope": "191Ir", "quadrupole_coupling_size_MHz": 159, "highest_NQR_line_MHz": 86.5}, "Ir2": {"Vzz_1e21_V_per_m2": -5.35, "asymmetry": 0.25, "isotope": "191Ir", "quadrupole_coupling_size_MHz": 106, "highest_NQR_line_MHz": 53.3}, "Au": {"Vzz_1e21_V_per_m2": 2.41, "asymmetry": 0.45, "Vzz_axis": "towards a neighbouring La", "isotope": "197Au", "quadrupole_coupling_size_MHz": 31.8, "highest_NQR_line_MHz": 16.5}}}, "structure": {"cell": {"a": 7.347, "b": 12.719, "c": 7.575, "beta": 108.67}, "sites": [["La", "4i", 0.2534, 0, 0.7859], ["La", "8j", 0.2334, 0.1711, 0.2151], ["Ir", "2a", 0, 0, 0], ["Ir", "4g", 0, 0.3349, 0], ["Au", "4h", 0, 0.1667, 0.5]], "relaxed_in": "r²SCAN", "starting_structure": "a calculated one from the Alexandria database"}, "ground_state": {"method": "r²SCAN", "program": "dft", "energy_above_hull_meV_per_atom": 27, "magnetic_order": "none"}, "notes_on_the_results": {"notes": ["At Au, a coarser mesh of k-points changes the gradient by 6%.", "By Löwdin's projections in the DFT code, Au's d orbitals hold 9.65 electrons, and dxy + dx²−y² − (dxz + dyz)/2 − dz² is +0.01, with z along the axis of Vzz. These counts move charge from anions to cations, so they compare only between sites with like neighbours, and to about 0.03 electron. A positive imbalance makes Vzz more positive, but uneven p orbitals, which aren't counted, often outweigh it.", "The gradient at Au is less sure than the known error says. Those of linear gold(I) were 11 to 38% too small, and those of square-planar gold(III) up to 1.9 mm/s off, most of all where the measured one is near zero.", "The gradient at Ir1 and Ir2 is less sure than the known error says.", "At La1, La2, Ir1 and Ir2, a coarser mesh of k-points may change the gradient by up to a quarter, or by 0.04 × 10²¹ V/m² where it is small."]}, "run_times": {"this_property": ["r²SCAN single point with electric field gradients (11 atoms, 576 k-points): 3.8 min on 4 vCPUs (Intel Xeon).", "r²SCAN single point with electric field gradients on a coarser k-mesh as a check (11 atoms, 256 k-points): 38 s on 4 vCPUs (AMD EPYC).", "r²SCAN single point (11 atoms, 256 k-points): 22 s on 16 vCPUs (AMD EPYC).", "Together these used 24 vCPU-minutes."]}}